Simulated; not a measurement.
{"formula": "Ba2Mg(OH)6", "space_group": "P2_1/c", "property": "relaxed structure and formation energy", "method": {"name": "r²SCAN", "program": "dft", "known_error": "On oxides and halides in our tests, it missed measured formation enthalpies by 0.07 eV per atom and volumes by 1% on average. Its competing phases and elements may have used any of our builds. Put on one zero, their energies agreed within 0.13 meV per atom in nine of ten, but about one magnetic run in fifty ended in another state."}, "notes": ["The hull is built from a list of measured and predicted phases of these elements, in the same method. Most of those were relaxed by a learned potential and then loosely by DFT, which in a few left the potential's cell as it was.", "The formation energy leaves out zero-point energy, which matters with so much hydrogen.", "A label such as O1 counts that element's sites, in the structure's order.", "The formation energy is relative to bcc Ba, hcp Mg, O₂ molecules and H₂ molecules.", "Our list of phases has no other structure of this formula, so none was compared.", "The gap in r²SCAN is typically 20 to 30% too narrow, by our tests."], "structure": {"cell": {"a": 6.299, "b": 6.078, "c": 10.128, "beta": 126.24}, "sites": [["Ba", "4e", 0.2685, 0.0421, 0.7579], ["Mg", "2a", 0, 0, 0], ["O", "4e", 0.1766, -0.002, 0.2553], ["O", "4e", 0.2383, 0.739, 0.0376], ["O", "4e", 0.3086, 0.217, 0.0435], ["H", "4e", 0.2624, 0.167, 0.4654], ["H", "4e", 0.2598, 0.6764, 0.9587], ["H", "4e", 0.3554, 0.556, 0.8201]], "relaxed_in": "r²SCAN", "before_relaxation": {"source": "a guess, made by putting other elements into another crystal's structure, and relaxing or resizing it with learned potentials", "space_group": "P2_1/c", "cell": {"a": 6.097, "b": 6.258, "c": 10.382, "beta": 125.29}, "sites": [["Ba", "4e", 0.2712, 0.0602, 0.7509], ["Mg", "2a", 0, 0, 0], ["O", "4e", 0.1627, 0.0098, 0.2425], ["O", "4e", 0.2176, 0.7282, 0.0357], ["O", "4e", 0.3323, 0.2032, 0.0426], ["H", "4e", 0.2612, 0.1785, 0.4695], ["H", "4e", 0.2942, 0.706, 0.9775], ["H", "4e", 0.3223, 0.5743, 0.8115]]}}, "values": {"formation_energy_eV_per_atom": -1.927, "energy_above_hull_meV_per_atom": 0, "cohesive_energy_eV_per_atom": 4.38, "band_gap_eV": 5.43, "gap_is_direct": true, "least_direct_gap_eV": 5.43, "density_g_per_cm3": 4.26, "volume_Å3_per_atom": 10.42, "magnetic_order": "none", "dimensions_of_bonding": 3, "is_polar": false, "nearest_neighbours_Å": {"O–H": 0.96, "Mg–O": 2.06, "Ba–O": 2.7}, "neighbours": {"Ba": "9 O at 2.70 to 3.33 Å [1 more O at 3.48 Å]", "Mg": "6 O (2 at 2.06, 2 at 2.13 and 2 at 2.17 Å) [MgO₆ octahedron]", "O1": "1 H at 0.97 Å, 1 Mg at 2.13 Å and 3 Ba (1 at 2.74, 1 at 2.85 and 1 at 3.33 Å)", "O2 and O3": "1 H at 0.96 to 0.97 Å, 1 Mg at 2.06 to 2.17 Å and 3 Ba at 2.70 to 3.05 Å", "H1, H2 and H3": "1 O at 0.96 to 0.97 Å, facing 1 O at 2.09 to 2.20 Å (O–H···O 160 to 161°)"}, "shortest_distances_of_other_pairs_Å": {"Ba–Mg": 3.49, "Ba–Ba": 3.99}, "lowest_mixture_of_other_formulas": [{"formula": "Ba(OH)2", "space_group": "P2_1/c", "share_of_atoms": 0.667, "formation_energy_eV_per_atom": -1.939, "structure_is_from": "the Materials Project"}, {"formula": "Mg(OH)2", "space_group": "P-3m1", "share_of_atoms": 0.333, "formation_energy_eV_per_atom": -1.871, "structure_is_from": "the Materials Project"}], "energy_above_that_mixture_meV_per_atom": -11}, "notes_on_the_results": {"notes": ["DFT reaches this structure both by itself and after a learned potential has taken the relaxation's first steps. No distortion of lower symmetry was looked for, except any that an order of spins or orbitals brings, so the crystal may be unstable against one.", "Through its 9 O, Ba shares a face with 1 Mg, edges with 6 Ba and 3 Mg, and corners with 6 Ba. Through its 6 O, Mg shares faces with 2 Ba, and edges with 6 Ba.", "No moments survive from a start with parallel spins.", "The band gap is direct, at Γ."]}, "run_times": {"relaxation_and_ground_state": ["The learned potential PET-MAD, first guess at the structure, which DFT may not use (30 atoms): 14 s on 4 vCPUs (Intel Xeon).", "r²SCAN single point, 3 runs (30 atoms): from 7 s (36 k-points, spin-polarised) to 10 s (120 k-points) on 16 vCPUs, summing to 26 s.", "r²SCAN relaxation, 3 runs (30 atoms): from 12 s to 13 s (both of those: 36 k-points, 9 steps) on 16 vCPUs, summing to 37 s.", "r²SCAN single point with band energies, 2 runs (30 atoms, 36 k-points): 6 s (bands at 13 k-points) and 9 s (bands at 77 k-points) on 16 vCPUs (AMD EPYC).", "Together these used 22 vCPU-minutes."]}}